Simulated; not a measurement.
{"formula": "Mo2Rh5Pt5", "space_group": "C2/m", "property": "plasma frequency and Fermi velocity", "method": {"name": "r²SCAN", "program": "The DFT code and BoltzTraP2 26.3.1", "known_error": "In our tests on 28 metals, its plasma frequencies missed the measured ones by 13% in the median and were mostly too high, most of all in the magnets Fe and FeSn, at 1.7 and 2.6 times the measured."}, "notes": ["BoltzTraP2 interpolated the bands from 15062 irreducible k-points. The sums over the Fermi surface are at 300 K, without spin–orbit coupling. The plasma frequency is Drude's, unscreened. All electrons are taken to have one mean free path λ, which isn't calculated. Correlations that make electrons heavier are left out."], "structure": {"cell": {"a": 11.677, "b": 3.841, "c": 8.722, "beta": 116.57}, "sites": [["Mo", "4i", 0.4143, 0, 0.7421], ["Rh", "2a", 0, 0, 0], ["Rh", "4i", 0.0745, 0, 0.7496], ["Rh", "4i", 0.1666, 0, 0.4952], ["Pt", "2d", 0, 0.5, 0.5], ["Pt", "4i", 0.2444, 0, 0.2482], ["Pt", "4i", 0.3389, 0, 0.0039]], "relaxed_in": "r²SCAN", "starting_structure": "a calculated one from the Alexandria database"}, "values": {"plasma_frequency_eV": 3.4, "rms_fermi_velocity_1e5_m_per_s": 2.98, "resistivity_times_mean_free_path_1e-16_ohm_m2": 13.8, "lowest_plasma_frequency_eV": 3.22, "highest_plasma_frequency_eV": 3.53, "resistivity_times_mean_free_path_along_best_axis_1e-16_ohm_m2": 12.6, "resistivity_times_mean_free_path_along_worst_axis_1e-16_ohm_m2": 15.5}, "ground_state": {"method": "r²SCAN", "program": "dft", "energy_above_hull_meV_per_atom": 0, "magnetic_order": "none"}, "notes_on_the_results": {"notes": ["The plasma frequency is 3.53 eV at 13° from c, 3.44 along b and 3.22 at 13° from the normal to the bc plane, with a root mean square of 3.40. On their own k-mesh, these sums have 0.73 states per eV and atom at the Fermi level.", "The resistivity times λ is 12.6 × 10⁻¹⁶ Ω m² along b, 13.7 at 14° from c and 15.5 at 14° from the normal to the bc plane, with a harmonic mean of 13.8."]}, "run_times": {"this_property": ["r²SCAN single point with band energies, 36 runs (12 atoms, 240 k-points): from 13 s (bands at 314 k-points) to 37 s (bands at 886 k-points) on 16 vCPUs (AMD EPYC), summing to 18 min.", "BoltzTraP2, band interpolation and Boltzmann transport, 4 runs (12 atoms, 10 bands): from 4 s (124 irreducible k-points) to 28 s (2,378 irreducible k-points) on 4 vCPUs (AMD EPYC), summing to 42 s.", "BoltzTraP2, band interpolation and Boltzmann transport, 2 runs (12 atoms, 10 bands): 1.8 min (6,860 irreducible k-points) and 11 min (15,062 irreducible k-points) on 32 vCPUs.", "Together these used 12 vCPU-hours."]}}